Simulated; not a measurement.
{"formula": "LiGeTaO5", "space_group": "P2_1/c", "property": "lattice thermal conductivity", "of": {"temperature_K": 600}, "method": {"name": "the phonons' Boltzmann equation with three-phonon, four-phonon and isotope scattering, and wave-like tunnelling between branches, on forces from r²SCAN", "program": "The DFT code, phono3py 4.13 and FourPhonon 1.3, with our own scripts for the force constants", "known_error": "In our test of r²SCAN near 300 K on 7 crystals with such strongly damped phonons, it was typically a factor of 1.4 from the measured value, and mostly too low."}, "notes": ["The conductivity is a mean over directions, for the perfect lattice as it is at 0 K, whether or not that survives to this temperature.", "The force constants were fitted to the forces in 70 randomly displaced supercells, with Born charges found by perturbation theory with r²SCAN.", "The strongest bonds set the cubic forces' share, which says little of a loosely held atom.", "The carriers' medians are weighted by the heat that each mode carries, and that of the free path needn't be the product of the other two. These medians follow whichever modes still carry the heat, so more scattering can raise them.", "Branches are counted from the lowest at each wavevector.", "The phonons' mesh has 125 wavevectors, and a listed mode's share of the heat is that of all its equivalent wavevectors together. The modes nearest Γ also stand for the longer waves that the mesh misses, so their shares, and those of the lowest frequencies, depend on the mesh.", "Tunnelling between branches is in the conductivity, and is left out of the shares of the heat and of the medians.", "Wavevectors q are in the reciprocal axes of the conventional cell.", "The values leave out spin–orbit coupling.", "The remaining notes are on the crystal's structure and ground state.", "In a wide-gap oxide of Ti, V, Nb, Ta, Mo or W, the gap in r²SCAN is typically 0 to 15% below the measured edge of absorption, by our tests."], "caution": "Some of these results are doubtful; see the notes after them.", "structure": {"cell": {"a": 7.597, "b": 8.067, "c": 7.535, "beta": 119.61}, "sites": [["Li", "4e", 0.25, 0.0585, 0.4551], ["Ge", "4e", 0.2498, 0.1126, 0.0082], ["Ta", "4e", 0.2495, 0.7411, 0.2421], ["O", "4e", 0.0516, 0.2443, 0.3994], ["O", "4e", 0.2456, 0.511, 0.6959], ["O", "4e", 0.2515, 0.5129, 0.3204], ["O", "4e", 0.2512, 0.6809, 0.9993], ["O", "4e", 0.449, 0.2451, 0.6005]], "relaxed_in": "r²SCAN", "starting_structure": "a measured one from the Crystallography Open Database"}, "values": {"conductivity_W_per_m_K": 3.3, "conductivity_by_axis_W_per_m_K": {"a": 3.8, "b": 2.3, "c": 3.6}, "principal_conductivities_W_per_m_K": [2.3, 3.6, 4.1], "isotopically_pure_conductivity_W_per_m_K": 3.3, "conductivity_in_100_nm_grains_W_per_m_K": 2.8, "conductivity_by_axis_within_one_100_nm_grain_W_per_m_K": {"a": 3.3, "b": 1.9, "c": 3.2}, "frequency_below_which_heat_is_carried_in_100_nm_grains_cm-1": {"50%": 71, "90%": 250}, "percent_of_heat_by_the_lowest_three_branches_in_100_nm_grains": 53, "lattice_thermal_diffusivity_mm2_per_s": 1.1, "isochoric_heat_capacity_MJ_per_m3_K": 3.0, "heat_carriers": {"median_free_path_nm": 13, "median_speed_km_per_s": 2.8, "median_lifetime_ps": 3.9, "percent_of_heat_capacity_that_carries_half_the_heat": 0.9}, "frequency_below_which_heat_is_carried_cm-1": {"50%": 64, "90%": 186}, "percent_of_heat_by_frequency_cm-1": {"0 to 50": 38, "50 to 100": 38, "100 to 150": 10, "150 to 200": 5, "200 to 250": 1, "250 to 300": 1, "300 to 350": 1, "350 to 400": 1, "400 to 450": 1, "over 450": 5}, "percent_of_heat_by_branch": {"1": 23, "2": 27, "3": 10, "4": 8, "5": 3, "6": 2, "7 to 96": 26}, "modes_that_carry_the_most_heat": [{"branch": 2, "at": "q = (0, 1/5, 0)", "equivalent_wavevectors": 2, "frequency_cm-1": 25, "speed_km_per_s": 2.9, "lifetime_ps": 41, "percent_of_heat": 3.7}, {"branch": 2, "at": "q = (0, 0, 1/5)", "equivalent_wavevectors": 2, "frequency_cm-1": 41, "speed_km_per_s": 5.6, "lifetime_ps": 9.2, "percent_of_heat": 3.6}, {"branch": 2, "at": "q = (1/5, 0, −1/5)", "equivalent_wavevectors": 2, "frequency_cm-1": 39, "speed_km_per_s": 5.6, "lifetime_ps": 8.6, "percent_of_heat": 3.5}, {"branch": 1, "at": "q = (0, 1/5, 0)", "equivalent_wavevectors": 2, "frequency_cm-1": 24, "speed_km_per_s": 2.7, "lifetime_ps": 35, "percent_of_heat": 2.8}, {"branch": 2, "at": "q = (1/5, 1/5, −1/5)", "equivalent_wavevectors": 4, "frequency_cm-1": 47, "speed_km_per_s": 4.6, "lifetime_ps": 6.0, "percent_of_heat": 2.7}, {"branch": 1, "at": "q = (1/5, 0, −1/5)", "equivalent_wavevectors": 2, "frequency_cm-1": 29, "speed_km_per_s": 3.0, "lifetime_ps": 23, "percent_of_heat": 2.6}, {"branch": 1, "at": "q = (0, 0, 1/5)", "equivalent_wavevectors": 2, "frequency_cm-1": 31, "speed_km_per_s": 2.9, "lifetime_ps": 22, "percent_of_heat": 2.4}, {"branch": 2, "at": "q = (1/5, 0, 0)", "equivalent_wavevectors": 2, "frequency_cm-1": 30, "speed_km_per_s": 2.7, "lifetime_ps": 24, "percent_of_heat": 2.3}], "heat_capacity_weighted_anharmonic_linewidth_percent_of_frequency": 7.6, "cubic_forces_at_classical_thermal_displacements_percent_of_harmonic": 21, "four_phonon_percent_of_heat_carrying_phonons_scattering": 14, "tunnelling_percent_of_conductivity": 24}, "ground_state": {"method": "r²SCAN", "program": "dft", "energy_above_hull_meV_per_atom": 5, "magnetic_order": "none"}, "notes_on_the_results": {"notes": ["The direction of the lowest principal value lies along b.", "The conductivity would be 13% higher without four-phonon scattering, and 1% lower in the relaxation-time approximation.", "Our own correction for the longest sound waves, which phono3py's mesh samples poorly, gives 13% of the conductivity.", "The grains' walls are taken to scatter every phonon. The conductivity in grains includes 0.81 W/(m K) of tunnelling, which was calculated again with the walls' scattering added to the modes' widths. The values by axis within one grain include tunnelling.", "Tunnelling isn't calculated again for the mean values without four-phonon scattering and with one isotope of each element, but is held at 0.81 W/(m K).", "By the fitted force constants, the lowest optical mode at Γ is 62 cm⁻¹, moving the atoms mostly along c, with 84% of its kinetic energy on Ta; and the lowest mode of the waves that double the cell, at q = (1/2, 1/2, 0), is 49 cm⁻¹, moving the atoms mostly along c, with 72% of its kinetic energy on Ta, 15% on O and 11% on Ge. A mode can be low because its atoms are heavy, so these shares needn't show which atom is held most loosely.", "At 600 K its phonons are strongly damped. Heat then also shifts their frequencies, which is left out, and can change the value by a third or more.", "A separate calculation of its harmonic spectrum, by frozen waves, found no imaginary mode at its own wavevectors."]}, "run_times": {"this_property": ["Drawing of randomly displaced supercells: 3 s on 4 vCPUs (AMD EPYC).", "r²SCAN single point, 74 runs: from 11 s (96 atoms, 4 k-points) to 46 s (160 atoms, 6 k-points) on 16 vCPUs (AMD EPYC), summing to 27 min.", "r²SCAN DFPT permittivity and Born charges with their ground state (32 atoms, 3×3×3 k-mesh, further k-points of its own for the field's response): 36 s on 16 vCPUs (AMD EPYC).", "phono3py and FourPhonon, phonon Boltzmann transport with three-phonon scattering and randomly sampled four-phonon processes, after a fit of force constants to given forces (32 atoms, 125 three-phonon q-points): 10 min on 16 vCPUs (AMD EPYC).", "Together these used 10 vCPU-hours."]}}